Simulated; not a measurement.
{"formula": "Ba5Au6", "space_group": "Cmmm", "property": "Mössbauer parameters", "of": {"nucleus": "197Au"}, "method": {"name": "r²SCAN", "program": "dft", "known_error": "Those of linear gold(I) were 11 to 38% too small, and those of square-planar gold(III) up to 1.9 mm/s off, most of all where the measured one is near zero."}, "notes": ["Spin–orbit coupling is left out, which can move the gradients at and beside Au. In our tests it moved some heavy elements' by next to nothing, and Bi's in Bi₂Se₃ by over half.", "The line was fitted to shifts from −1.47 to +2.45 mm/s, so one outside that range may be further off."], "values": {"sites": {"Au1": {"isomer_shift_mm_per_s": null, "quadrupole_splitting_mm_per_s": 1.25, "Vzz_1e21_V_per_m2": 11.5, "asymmetry": 0.35, "Vzz_axis": "along c"}, "Au2": {"isomer_shift_mm_per_s": null, "quadrupole_splitting_mm_per_s": 2.02, "Vzz_1e21_V_per_m2": 18.8, "asymmetry": 0.29, "Vzz_axis": "along c"}, "Au3": {"isomer_shift_mm_per_s": null, "quadrupole_splitting_mm_per_s": 2.49, "Vzz_1e21_V_per_m2": 22.9, "asymmetry": 0.4, "Vzz_axis": "along c"}}}, "structure": {"cell": {"a": 4.791, "b": 33.473, "c": 4.462}, "sites": [["Ba", "2a", 0, 0, 0], ["Ba", "4i", 0, 0.3858, 0], ["Ba", "4j", 0, 0.1992, 0.5], ["Au", "4i", 0, 0.2788, 0], ["Au", "4j", 0, 0.0934, 0.5], ["Au", "4j", 0, 0.4584, 0.5]], "relaxed_in": "r²SCAN", "starting_structure": "a calculated one from the Alexandria database"}, "ground_state": {"method": "r²SCAN", "program": "dft", "energy_above_hull_meV_per_atom": 3, "magnetic_order": "none"}, "notes_on_the_results": {"notes": ["The parameters are for atoms at rest. Velocities are for the γ ray of 77.3 keV. The splitting has the sign of eQVzz, for the ground level's tabulated quadrupole moment Q of +547 mb (Stone, IAEA, INDC(NDS)-0833, 2021). A site's number counts its element's sites in the structure's order.", "At Au1 the isomer shift comes out as +7.08 mm/s.", "At Au2 the isomer shift comes out as +6.61 mm/s.", "At Au3 the isomer shift comes out as +6.13 mm/s.", "By Löwdin's projections in the DFT code, Au1's d orbitals hold 9.72 electrons, and dxy + dx²−y² − (dxz + dyz)/2 − dz² is 0.00, with z along the axis of Vzz; Au2's d orbitals hold 9.73 electrons, and dxy + dx²−y² − (dxz + dyz)/2 − dz² is 0.00, with z along the axis of Vzz; Au3's d orbitals hold 9.74 electrons, and dxy + dx²−y² − (dxz + dyz)/2 − dz² is 0.00, with z along the axis of Vzz. These counts move charge from anions to cations, so they compare only between sites with like neighbours, and to about 0.03 electron. A positive imbalance makes Vzz more positive, but uneven p orbitals, which aren't counted, often outweigh it.", "The isomer shift is against a source in Pt, from the density at the nucleus by a straight line that is fitted to the measured shifts of 12 sites. It misses those by nearly a fifth of their range, so the shift isn't given as a value."]}, "run_times": {"this_property": ["r²SCAN single point with electric field gradients (11 atoms, 504 k-points): 3.0 min on 4 vCPUs (Intel Xeon).", "r²SCAN single point with electric field gradients on a coarser k-mesh as a check (11 atoms, 256 k-points): 57 s on 4 vCPUs (Intel Xeon).", "r²SCAN single point (11 atoms, 256 k-points): 74 s on 4 vCPUs (AMD EPYC).", "Together these used 21 vCPU-minutes."]}}